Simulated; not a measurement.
{"formula": "Rb3MnBr5", "space_group": "I4/mcm", "property": "magnetic ground state among collinear orders", "method": {"name": "r²SCAN+U+rVV10 (U = 1.7 eV on Mn)", "program": "dft", "known_error": "On oxides and halides with a U in our tests, it told rightly whether a magnet has a net moment or is an antiferromagnet in 158 of 184, missed measured ordered moments by 0.3 μB on average, and gave an order to 10 of 11 that really have none. Its competing phases and elements may have used any of our builds. Put on one zero, their energies agreed within 0.13 meV per atom in nine of ten, but about one magnetic run in fifty ended in another state."}, "notes": ["The moments are spins alone, and a site's is that within a sphere whose radius is about 0.4 of its atom's shortest bond.", "In our tests on five chlorides and bromides, the gap in r²SCAN with a U was up to 1.5 eV too narrow."], "caution": "Some of these results are doubtful; see the notes after them.", "structure": {"cell": {"a": 9.023, "c": 15.232}, "sites": [["Rb", "4a", 0, 0, 0.25], ["Rb", "8h", 0.1539, 0.6539, 0], ["Mn", "4b", 0, 0.5, 0.25], ["Br", "4c", 0, 0, 0], ["Br", "16l", 0.1541, 0.6541, 0.3504]], "relaxed_in": "r²SCAN+U+rVV10 (U = 1.7 eV on Mn)", "starting_structure": "a calculated one from the Materials Project"}, "values": {"magnetic_order": "antiferromagnetic", "kind_of_order_is_decided_in_this_method": false, "net_moment_μB_per_formula_unit": 0.0, "site_moments_μB": {"Mn": [4.39, -4.39]}, "list_of_orders": [{"order": "the ground state's order (spins opposed in all of the Mn–Mn pairs at 6.38 Å and all at 7.62 Å)", "energy_meV_per_magnetic_atom": -0.5}, {"order": "spins opposed in half of the Mn–Mn pairs at 6.38 Å and all at 7.62 Å", "energy_meV_per_magnetic_atom": -0.3}, {"order": "spins opposed in none of the Mn–Mn pairs at 6.38 Å and all at 7.62 Å", "energy_meV_per_magnetic_atom": -0.2}, {"order": "spins opposed in half of the Mn–Mn pairs at 6.38 Å and half at 7.62 Å", "energy_meV_per_magnetic_atom": -0.2}, {"order": "parallel spins", "energy_meV_per_magnetic_atom": 0}]}, "ground_state": {"method": "r²SCAN+U+rVV10", "program": "dft", "energy_above_hull_meV_per_atom": 13}, "notes_on_the_results": {"notes": ["By their coarse meshes of k-points, the list's energies can be several meV off.", "The lowest orders that were compared lie within 1 meV per magnetic atom of each other, so in this method the crystal would order only below about 10 K, if at all, unless other pairs of spins couple more strongly.", "The magnetic order is undecided, since the lowest states are too close to rank with confidence. One of them has a net moment of 5.0 μB per formula unit, and the values are for another. Spins are opposed in all of the Mn–Mn pairs at 6.38 Å and in all at 7.62 Å. The spins form alternating (101) layers, 3.9 Å apart. With its spins parallel, the net moment is 5.00 μB per formula unit, which counts the spin outside the spheres too.", "This is the lowest state found from seven collinear starts. The list's distances and energies, per Mn, are from rougher runs with fewer k-points, on the structure relaxed from parallel spins. With the full k-points, and relaxed only where that promised a gain, this state lies 0.4 meV per Mn below parallel spins. Relaxing this order promised next to no gain, so its structure is the one to which the parallel start relaxed. The gap depends on the order: in r²SCAN+U+rVV10 and on the same k-points, another state, with a net moment of 5.0 μB per formula unit, has a gap that is 0.15 eV narrower. The list leaves out further states, from −0.2 up."]}}